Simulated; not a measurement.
{"formula": "BaAu2SnSe4", "space_group": "Ama2", "property": "Mössbauer parameters", "of": {"nucleus": "197Au"}, "method": {"name": "r²SCAN+rVV10", "program": "dft", "known_error": "Those of linear gold(I) were 11 to 38% too small, and those of square-planar gold(III) up to 1.9 mm/s off, most of all where the measured one is near zero."}, "notes": ["Spin–orbit coupling is left out, which can move the gradients at and beside Au and Sn. In our tests it moved some heavy elements' by next to nothing, and Bi's in Bi₂Se₃ by over half."], "caution": "The crystal's structure or ground state is in some doubt; see the notes after the results.", "values": {"sites": {"Au": {"isomer_shift_mm_per_s": null, "quadrupole_splitting_mm_per_s": -3.4, "Vzz_1e21_V_per_m2": -29.9, "asymmetry": 0.66, "Vzz_axis": "towards a neighbouring Se"}}}, "structure": {"cell": {"a": 12.187, "b": 11.06, "c": 6.731}, "sites": [["Ba", "4a", 0, 0, 0], ["Au", "8c", 0.1359, 0.1815, 0.5183], ["Sn", "4b", 0.25, 0.3684, 0.9546], ["Se", "4b", 0.25, 0.0722, 0.259], ["Se", "4b", 0.25, 0.4222, 0.3136], ["Se", "8c", 0.0696, 0.275, 0.8288]], "relaxed_in": "r²SCAN+rVV10", "starting_structure": "a calculated one from the Open Quantum Materials Database"}, "ground_state": {"method": "r²SCAN+rVV10", "program": "dft", "energy_above_hull_meV_per_atom": 96, "magnetic_order": "none"}, "notes_on_the_results": {"notes": ["The parameters are for atoms at rest. Velocities are for the γ ray of 77.3 keV. The splitting has the sign of eQVzz, for the ground level's tabulated quadrupole moment Q of +547 mb (Stone, IAEA, INDC(NDS)-0833, 2021).", "At Au the isomer shift comes out as +0.09 mm/s.", "By Löwdin's projections in the DFT code, Au's d orbitals hold 9.74 electrons, and dxy + dx²−y² − (dxz + dyz)/2 − dz² is +0.13, with z along the axis of Vzz. These counts move charge from anions to cations, so they compare only between sites with like neighbours, and to about 0.03 electron. A positive imbalance makes Vzz more positive, but uneven p orbitals, which aren't counted, often outweigh it.", "The isomer shift is against a source in Pt, from the density at the nucleus by a straight line that is fitted to the measured shifts of 12 sites. It misses those by nearly a fifth of their range, so the shift isn't given as a value.", "The remaining notes are on the crystal's structure and ground state.", "The crystal lies 96 meV per atom above another structure of this formula, one built by analogy with a form of BaAu₂SnS₄, in space group C222_1.", "In r²SCAN+rVV10, a gap as narrow as this crystal's is often half the real one, or less."]}, "run_times": {"this_property": ["r²SCAN+rVV10 single point with electric field gradients (16 atoms, 108 k-points): 47 s on 4 vCPUs (Intel Xeon).", "r²SCAN+rVV10 single point (16 atoms, 108 k-points): 32 s on 16 vCPUs (Intel Xeon).", "Together these used 12 vCPU-minutes."]}}